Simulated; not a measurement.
{"formula": "La2AgCuO2Se2", "space_group": "P-4m2", "property": "orbital make-up of the electronic states", "method": {"name": "r²SCAN, with Löwdin's projections of the states", "program": "our DFT code", "known_error": "In our tests on 61 crystals, our DFT code and VASP agreed within 0.05 eV on a centre and 1 point on a share nine times in ten, but another choice of orbitals often changes a share by 10 to 60% of itself, and typically moves a centre by 0.1 eV, or by 0.3 for an early metal's d and 0.7 for a metal's p."}, "notes": ["Our DFT code projects the states on free atoms' orbitals, made orthogonal by Löwdin's method, and our own script averages over energy, so counts and shares are approximate.", "A shell's centre is the mean energy of the middle 80% of its filled states, over all its element's atoms, and its marks are the means around their 10% and 90% points. Its count includes its share of the bonds, so a formally empty shell has one too.", "What a shell has below the lowest energy that is counted, as in the 2s bands of N, O and F, is left out, so its count can be short.", "Energies are from the valence-band top, and states are counted down to −12 eV. A shell may have gaps between its marks, so its centre is a mean and needn't be a level. Weight in a distant band can pull a mark far out, and the centre too.", "The shares of the highest filled and the lowest empty state are means over any states that are degenerate with them. Those within 0.3 eV can differ, since a flatter band nearby can outweigh that state.", "The d shell of La is wide enough to take in part of the neighbours' states, so its weight in the filled states can be too high.", "The f shell of La is empty in the free atom, so its count is mixed in from other states, and its weight in the filled states depends much on the projection.", "These states are calculated without spin–orbit coupling, which would split Se 4p.", "The remaining notes are on the crystal's structure and ground state.", "r²SCAN binds monovalent Cu in oxides too weakly against divalent Cu and the metal, by about 0.1 eV for each Cu atom in our test against measurement. So it makes Cu₂O unstable against CuO and Cu, though the real one is stable.", "r²SCAN puts Cu's and Ag's filled d levels too high, so such a compound's gap is typically 0.6 to 1.1 eV too narrow, and can close."], "caution": "Some of these results are doubtful; see the notes after them.", "values": {"filled_shells": {"Ag 4d": {"electrons_per_atom": 9.8, "centre_eV": -4.17, "lower_mark_eV": -5.1, "upper_mark_eV": -2.0}, "La 5d": {"electrons_per_atom": 1.3, "centre_eV": -3.7, "lower_mark_eV": -4.8, "upper_mark_eV": -1.8}, "La 4f": {"electrons_per_atom": 0.2, "centre_eV": -2.78, "lower_mark_eV": -4.0, "upper_mark_eV": -0.8}, "Cu 3d": {"electrons_per_atom": 9.8, "centre_eV": -1.57, "lower_mark_eV": -2.8, "upper_mark_eV": -0.7}, "O 2p": {"electrons_per_atom": 4.7, "centre_eV": -3.36, "lower_mark_eV": -4.2, "upper_mark_eV": -2.4}, "Se 4p": {"electrons_per_atom": 4.8, "centre_eV": -2.98, "lower_mark_eV": -5.1, "upper_mark_eV": -0.6}}, "shares_within_0.3_eV_of_the_valence_band_top_percent": {"Se 4p": 53, "Cu 3d": 30, "Ag 4d": 8, "O 2p": 3, "La 5d": 3, "La 4f": 1, "the rest": 2}, "shares_within_0.3_eV_of_the_conduction_band_bottom_percent": {"Se 4p": 21, "La 5d": 5, "La 4f": 2, "O 2p": 1, "the rest": 70}, "shares_of_the_highest_filled_state_percent": {"Se 4p": 58, "Cu 3d": 25, "Ag 4d": 8, "O 2p": 5, "La 5d": 2, "La 4f": 1, "the rest": 1}, "shares_of_the_lowest_empty_state_percent": {"Se 4p": 18, "La 5d": 3, "La 4f": 2, "the rest": 77}}, "structure": {"cell": {"a": 4.096, "c": 9.142}, "sites": [["Ag", "1a", 0, 0, 0], ["La", "2g", 0, 0.5, 0.3664], ["Cu", "1b", 0.5, 0.5, 0], ["O", "1c", 0.5, 0.5, 0.5], ["O", "1d", 0, 0, 0.5], ["Se", "2g", 0, 0.5, 0.8163]], "relaxed_in": "r²SCAN", "starting_structure": "a calculated one from the Open Quantum Materials Database"}, "ground_state": {"method": "r²SCAN", "program": "our DFT code", "energy_above_hull_meV_per_atom": 29, "magnetic_order": "none"}, "notes_on_the_results": {"notes": ["The rest of the states lies in shells that aren't named, such as most elements' outer s, or in no orbital, as between the atoms. At the conduction-band bottom it is so large that the named shells are a poor description. Most metals' empty p shells aren't projected on, so their neighbours' counts and shares take in part of that weight."]}, "run_times": {"this_property": ["Our DFT code, r²SCAN single point with density of states (8 atoms, 108 k-points, 1,176-point k-mesh for the density of states): 39 s on 16 vCPUs (Intel Xeon)."]}}